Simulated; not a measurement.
{"formula": "CrPd14Ga", "space_group": "P4/mmm", "property": "orbital make-up of the electronic states", "method": {"name": "r²SCAN, with Löwdin's projections of the states", "program": "our DFT code", "known_error": "In our tests on 61 crystals, our DFT code and VASP agreed within 0.05 eV on a centre and 1 point on a share nine times in ten, but another choice of orbitals often changes a share by 10 to 60% of itself, and typically moves a centre by 0.1 eV, or by 0.3 for an early metal's d and 0.7 for a metal's p."}, "notes": ["Our DFT code projects the states on free atoms' orbitals, made orthogonal by Löwdin's method, and our own script averages over energy, so counts and shares are approximate.", "A shell's centre is the mean energy of the middle 80% of its filled states, over all its element's atoms, and its marks are the means around their 10% and 90% points. Its count includes its share of the bonds, so a formally empty shell has one too.", "Energies are from the Fermi level, and states are counted down to −12 eV, or −17 for Cr 3d, Ga 4s and Ga 4p. A shell may have gaps between its marks, so its centre is a mean and needn't be a level. Weight in a distant band can pull a mark far out, and the centre too.", "Densities of states are of both spins, and are converged to about 5%, except beside narrow peaks and in dips. Those at the Fermi level are averaged over about 0.1 eV, so beside a steep edge they take in its tail.", "The rest of the states lies in shells that aren't named, such as most elements' outer s, or in no orbital, as between the atoms. Most metals' empty p shells aren't projected on, so their neighbours' counts and shares take in part of that weight.", "The remaining notes are on the crystal's structure and ground state.", "r²SCAN puts the magnetic metals Cr, Fe and Co too low in energy beside many of their compounds, so one that has been made can seem unstable, most of all where that element is among its competing phases.", "r²SCAN can give a metal moments that are too large, or that the real one lacks, and can choose the wrong order."], "structure": {"cell": {"a": 5.525, "c": 7.752}, "sites": [["Cr", "1a", 0, 0, 0], ["Pd", "1b", 0, 0, 0.5], ["Pd", "1d", 0.5, 0.5, 0.5], ["Pd", "2e", 0, 0.5, 0.5], ["Pd", "2f", 0, 0.5, 0], ["Pd", "8r", 0.2504, 0.2504, 0.2439], ["Ga", "1c", 0.5, 0.5, 0]], "relaxed_in": "r²SCAN", "starting_structure": "a calculated one from the Alexandria database"}, "values": {"filled_shells": {"Cr 3d": {"electrons_per_atom": 4.8, "centre_eV": -1.88, "lower_mark_eV": -4.4, "upper_mark_eV": -0.3}, "Pd 4d": {"electrons_per_atom": 9.3, "centre_eV": -2.62, "lower_mark_eV": -4.6, "upper_mark_eV": -0.6}, "Ga 4s": {"electrons_per_atom": 1.1, "centre_eV": -7.06, "lower_mark_eV": -8.3, "upper_mark_eV": -1.7}, "Ga 4p": {"electrons_per_atom": 2.0, "centre_eV": -3.94, "lower_mark_eV": -5.5, "upper_mark_eV": -1.3}}, "states_at_the_fermi_level_per_eV_per_atom": 1.27, "mean_states_per_eV_per_atom_in_ranges_from_the_fermi_level": {"−1.5 to 0 eV": 1.64, "−0.3 to 0 eV": 1.59, "0 to 0.3 eV": 0.93, "0 to 1.5 eV": 0.43}, "shares_at_the_fermi_level_percent": {"Pd 4d": 84, "Cr 3d": 9, "Ga 4p": 1, "the rest": 5}, "states_at_the_fermi_level_per_eV_per_atom_of_its_element": {"Cr 3d": 1.89, "Pd 4d": 1.21, "Ga 4s": 0.093, "Ga 4p": 0.18}}, "ground_state": {"method": "r²SCAN", "program": "our DFT code", "energy_above_hull_meV_per_atom": 16, "magnetic_order": "ferromagnetic"}, "notes_on_the_results": {"notes": ["Within 1.5 eV of the Fermi level the density of states, per eV and atom and averaged over about 0.1 eV, is highest (2.05) at the lower end of that range. Within 1.5 eV of the Fermi level it is lowest (0.26) at the upper end of that range."]}, "run_times": {"this_property": ["Our DFT code, r²SCAN single point with density of states (16 atoms, 245 k-points, 1,296-point k-mesh for the density of states, spin-polarised): 2.4 min on 16 vCPUs (Intel Xeon)."]}}